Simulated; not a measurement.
{"formula": "InNb6Te8", "space_group": "P-6", "property": "orbital make-up of the electronic states", "method": {"name": "r²SCAN, with Löwdin's projections of the states", "program": "our DFT code", "known_error": "In our tests on 61 crystals, our DFT code and VASP agreed within 0.05 eV on a centre and 1 point on a share nine times in ten, but another choice of orbitals often changes a share by 10 to 60% of itself, and typically moves a centre by 0.1 eV, or by 0.3 for an early metal's d and 0.7 for a metal's p."}, "notes": ["Our DFT code projects the states on free atoms' orbitals, made orthogonal by Löwdin's method, and our own script averages over energy, so counts and shares are approximate.", "A shell's centre is the mean energy of the middle 80% of its filled states, over all its element's atoms, and its marks are the means around their 10% and 90% points. Its count includes its share of the bonds, so a formally empty shell has one too.", "Energies are from the Fermi level, and states are counted down to −17 eV. A shell may have gaps between its marks, so its centre is a mean and needn't be a level. Weight in a distant band can pull a mark far out, and the centre too.", "Densities of states are of both spins, and are converged to about 5%, except beside narrow peaks and in dips. Those at the Fermi level are averaged over about 0.1 eV, so beside a steep edge they take in its tail.", "The rest of the states lies in shells that aren't named, such as most elements' outer s, or in no orbital, as between the atoms. Most metals' empty p shells aren't projected on, so their neighbours' counts and shares take in part of that weight.", "These states are calculated without spin–orbit coupling, which would split In 5p and Te 5p."], "structure": {"cell": {"a": 10.811, "c": 3.672}, "sites": [["In", "1a", 0, 0, 0], ["Nb", "3j", 0.4869, 0.0998, 0], ["Nb", "3k", 0.0997, 0.6102, 0.5], ["Te", "1c", "1/3", "2/3", 0], ["Te", "1f", "2/3", "1/3", 0.5], ["Te", "3j", 0.3383, 0.275, 0], ["Te", "3k", 0.0636, 0.3355, 0.5]], "relaxed_in": "r²SCAN", "starting_structure": "a calculated one from the Alexandria database"}, "values": {"filled_shells": {"In 5s": {"electrons_per_atom": 1.8, "centre_eV": -4.58, "lower_mark_eV": -6.6, "upper_mark_eV": -2.1}, "In 5p": {"electrons_per_atom": 1.3, "centre_eV": null, "lower_mark_eV": null, "upper_mark_eV": -0.2}, "Nb 4d": {"electrons_per_atom": 4.4, "centre_eV": -2.29, "lower_mark_eV": -6.4, "upper_mark_eV": -0.5}, "Te 5s": {"electrons_per_atom": 1.7, "centre_eV": -11.9, "lower_mark_eV": -12.8, "upper_mark_eV": -8.9}, "Te 5p": {"electrons_per_atom": 4.2, "centre_eV": -3.63, "lower_mark_eV": -5.7, "upper_mark_eV": -1.6}}, "states_at_the_fermi_level_per_eV_per_atom": 0.34, "mean_states_per_eV_per_atom_in_ranges_from_the_fermi_level": {"−1.5 to 0 eV": 0.67, "−0.3 to 0 eV": 0.47, "0 to 0.3 eV": 0.26, "0 to 1.5 eV": 0.49}, "shares_at_the_fermi_level_percent": {"Nb 4d": 66, "Te 5p": 19, "In 5p": 10, "Te 5s": 1, "In 5s": 1, "the rest": 2}, "states_at_the_fermi_level_per_eV_per_atom_of_its_element": {"In 5s": 0.04, "In 5p": 0.51, "Nb 4d": 0.56, "Te 5s": 0.008, "Te 5p": 0.12}}, "ground_state": {"method": "r²SCAN", "program": "our DFT code", "energy_above_hull_meV_per_atom": 23, "magnetic_order": "none"}, "notes_on_the_results": {"notes": ["Part of In 5p lies far down, among the s bands, which pull its lower mark down to −11.6 eV, and can pull its centre too, which comes out at −4.08 eV, so neither is given as a value.", "Within 1.5 eV of the Fermi level the density of states, per eV and atom and averaged over about 0.1 eV, is highest (0.91) at the upper end of that range. Within 1.5 eV of the Fermi level it is lowest (0.17) at +0.45 eV."]}, "run_times": {"this_property": ["Our DFT code, r²SCAN single point with density of states (15 atoms, 160 k-points, 882-point k-mesh for the density of states): 55 s on 16 vCPUs (AMD EPYC)."]}}